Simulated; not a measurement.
{"material": "amorphous SiO₂/largely crystalline HfO₂ with an oxide layer of 75% Al and 25% Ce", "family": "dipole layers between amorphous silica and largely crystalline hafnia", "design": {"dopant": "Al", "codopant": "Ce", "share": 25}, "added_cations_1e14_per_cm2": {"Al": 5.44, "Ce": 1.81}, "method": "Learned potentials made this structure. NEP89 quenched the two films, and PET-MAD relaxed them, and then, with every mass set to 25 u, melted the middle of the stack at 5000 K, held it at 3200 K for 4.5 ps, cooled it to 1400 K in 9 ps and then to 100 K, and relaxed it. r²SCAN at 500 eV (PAW, Γ point, dipole correction) then relaxed it for up to 12 steps, towards 0.12 eV/Å. Atoms tagged 0 stayed where the potentials put them, and those tagged 2 moved as one body. The undoped stacks' and crystalline oxides' values were calculated beforehand in the DFT code, with the same PAW files. A threshold shift is the vacuum step of a blank, which is the same stack with a layer of HfO₂, less this stack's.", "check_against_measurements": "This method missed its check: for six elements, differences between mean shifts were 0.32 V off, where 0.25 was allowed and predicting no change gives 0.44. That supports a large change's direction, and not its size. The other quantities are unchecked. Measured with Al alone, in other stacks: +40 mV for each 10¹⁴/cm² (Suarez-Segovia et al., IEEE Electron Device Letters), and +0.12 V for 0.56 nm of its oxide (Zheng et al., IEEE Transactions on Electron Devices, 2022). No measured shift was compared for Ce.", "limits": "There is no silicon channel, gate metal or fixed charge, and the layer was put at the interface by hand. The potentials have no explicit long-range electrostatics. PET-MAD's energies favour large dipoles more than r²SCAN's do, so it probably exaggerates differences between layers. The slab's free faces can set its gap. The melt's height is fixed by an assumed volume for each oxide, which the added thickness mostly repeats.", "note": "This is one small glass. Its step scatters from glass to glass by 0.6 to 1.2 V, depending on the layer, so only the mean of many is a prediction. A state's shares are as the DFT code divides it among the atoms, and another division would give other shares.", "zero_of_the_shifts": "The blank only adds HfO₂ to HfO₂, which should shift nothing, yet its vacuum step lies 0.26 ± 0.05 V from that of the stack with no layer, for an unknown cause. So the zero of these shifts is unsure by about that much, and those from the blank were mostly more negative than the measured ones. This layer's mean shift is negative from the blank and positive from the stack with no layer, so the calculation doesn't show which way it moves a threshold.", "threshold_shift_of_all_cells_V": {"mean": -0.021, "standard_error": 0.073, "cells": 122, "mean_from_the_stack_with_no_layer": 0.248}, "r2SCAN": {"vacuum_step_hafnia_less_silica_eV": -2.666, "slab_gap_eV": 1.137, "highest_filled_state_shares": {"O": 0.96, "Si": 0.03, "Hf": 0.0, "Al": 0.01, "Ce": 0.0}, "lowest_empty_state_shares": {"O": 0.04, "Si": 0.0, "Hf": 0.0, "Al": 0.0, "Ce": 0.95}, "threshold_shift_V": 1.65, "largest_force_left_eV_per_angstrom": 0.102, "dopants": {"Al": {"effective_coordination_number": 4.52, "oxygen_bond_angstrom": 1.835, "share_of_its_oxygens_on_Si": 0.35, "share_of_its_oxygens_on_Hf": 0.65}, "Ce": {"effective_coordination_number": 6.47, "oxygen_bond_angstrom": 2.304, "share_of_its_oxygens_on_Si": 0.38, "share_of_its_oxygens_on_Hf": 0.62}}, "Si_O_Si_bridges": 39, "oxygens_on_one_Si": 18, "O_O_bonds": 0}, "structure_from_the_learned_potentials": {"cell_angstrom": [10.5, 10.5, 29.0], "elements": "O Si O O O Si Si Si Si O O Si O O O O Si O O O O O O Si O Si O O O O O Si O O O O Si O O Si O O Si O Si Si O O O Si Si Si Si O Si Si O Si O O O Si Si O O O O O O O O O O Hf O O O Hf Hf Hf O O O Hf O O O O Hf Hf Hf Hf O Hf Hf O O O O O Hf Hf O O O Hf Hf Hf O O O O O O O Hf O O O O O O O Hf O O Hf Hf Hf O O Hf O O O O Hf O O O O O O Hf O O O O O Al Al Ce O Al O Al O O O Ce O O Al O Al", "tags": "100111011111110000011000110101110111101010111000010100011101000001110001222211122121211111112122112221212221222211121112211212122111221122112212111111111111111111111", "positions_angstrom": [[3.102, 0.131, 9.702], [4.524, 10.298, 5.99], [1.972, 4.996, 6.536], [3.501, 1.458, 11.871], [1.67, 4.415, 10.564], [3.867, 2.966, 12.238], [3.104, 3.962, 7.106], [9.843, 4.533, 16.147], [6.109, 8.966, 11.272], [0.536, 7.876, 10.944], [9.759, 8.572, 16.4], [10.453, 1.364, 12.546], [5.213, 8.254, 12.456], [7.394, 2.539, 10.378], [4.598, 0.019, 7.628], [3.506, 0.895, 5.327], [0.924, 6.164, 7.001], [7.426, 4.479, 6.383], [9.435, 8.549, 8.7], [9.291, 5.958, 15.7], [8.858, 6.764, 12.672], [1.912, 10.171, 6.931], [0.801, 6.593, 8.57], [9.848, 1.529, 6.334], [0.231, 0.898, 14.082], [4.464, 2.668, 14.979], [3.828, 8.836, 5.766], [4.925, 3.092, 13.469], [4.62, 3.964, 6.439], [2.516, 3.697, 12.892], [3.483, 6.389, 10.766], [10.311, 7.434, 9.567], [3.237, 8.404, 8.284], [5.578, 2.519, 16.11], [4.569, 6.032, 14.548], [0.08, 2.967, 12.265], [2.583, 0.252, 11.246], [7.57, 10.186, 7.583], [3.323, 3.649, 15.622], [2.565, 8.672, 6.81], [8.871, 1.129, 12.237], [9.697, 3.078, 6.741], [7.356, 9.634, 16.116], [7.284, 7.914, 10.96], [8.089, 6.532, 11.243], [2.15, 1.126, 6.21], [9.974, 0.565, 7.647], [9.91, 5.659, 6.617], [6.497, 2.114, 6.97], [3.207, 4.912, 10.164], [7.138, 0.727, 6.4], [7.834, 1.059, 10.999], [8.919, 4.444, 7.089], [8.658, 4.427, 8.707], [4.135, 9.626, 8.913], [7.35, 4.064, 9.676], [5.228, 9.022, 9.899], [1.14, 4.135, 12.06], [6.092, 4.233, 8.585], [1.015, 0.671, 11.506], [2.488, 2.455, 7.106], [8.942, 10.105, 8.465], [6.124, 3.7, 7.042], [1.508, 7.546, 6.327], [8.492, 1.073, 5.555], [7.242, 5.152, 10.907], [8.672, 0.282, 9.872], [9.207, 6.402, 10.1], [3.309, 4.565, 8.571], [6.03, 0.002, 5.454], [0.724, 1.404, 5.477], [4.224, 3.858, 10.945], [3.598, 2.72, 21.855], [5.348, 3.837, 22.137], [0.102, 5.247, 21.655], [5.342, 5.208, 23.606], [0.157, 8.114, 14.032], [3.44, 0.3, 19.532], [8.766, 2.691, 18.106], [7.101, 1.254, 23.246], [7.099, 10.498, 21.664], [1.954, 7.179, 16.076], [1.847, 10.458, 23.618], [10.376, 0.197, 15.904], [7.096, 7.971, 21.847], [5.821, 10.01, 15.792], [3.164, 7.094, 18.757], [3.599, 1.304, 14.769], [9.225, 8.304, 18.373], [1.796, 8.328, 17.78], [7.039, 5.297, 19.583], [10.414, 5.409, 19.569], [3.587, 5.248, 21.655], [5.44, 2.688, 18.118], [8.852, 3.836, 22.14], [8.845, 5.211, 23.607], [0.15, 1.744, 17.144], [5.496, 6.532, 19.416], [8.854, 10.458, 23.616], [5.349, 10.459, 23.62], [5.346, 9.089, 22.147], [3.719, 5.349, 19.566], [3.595, 10.496, 21.663], [10.256, 4.391, 17.846], [0.101, 2.721, 21.857], [3.592, 6.499, 23.24], [1.849, 3.838, 22.143], [7.097, 0.077, 19.508], [0.1, 10.499, 21.659], [0.095, 7.973, 21.85], [5.352, 2.401, 23.666], [1.841, 7.651, 23.67], [8.866, 4.024, 20.003], [5.41, 9.216, 19.844], [3.8, 4.058, 18.074], [3.6, 1.252, 23.246], [7.465, 9.293, 17.752], [5.3, 7.59, 16.906], [9.217, 1.213, 19.492], [1.851, 2.401, 23.673], [5.346, 7.649, 23.668], [1.745, 1.463, 19.505], [1.748, 9.751, 15.984], [7.094, 6.502, 23.236], [1.922, 9.421, 20.053], [7.091, 5.247, 21.651], [3.878, 10.418, 16.064], [8.847, 9.089, 22.143], [0.101, 1.25, 23.247], [0.454, 7.135, 18.714], [0.86, 4.23, 15.659], [5.37, 7.734, 14.99], [7.103, 2.722, 21.852], [8.842, 7.651, 23.667], [8.657, 9.227, 20.058], [3.609, 9.412, 17.958], [1.844, 9.089, 22.143], [3.594, 7.972, 21.856], [1.778, 4.51, 19.829], [7.522, 8.255, 15.139], [1.845, 5.209, 23.617], [8.85, 2.402, 23.673], [5.349, 4.029, 20.058], [0.094, 6.503, 23.24], [8.406, 0.257, 15.72], [0.214, 9.768, 18.284], [0.682, 5.449, 12.847], [2.401, 7.252, 13.287], [3.618, 1.422, 17.64], [4.805, 7.981, 18.561], [0.319, 0.345, 19.766], [2.546, 5.405, 14.663], [2.853, 9.34, 11.902], [3.498, 7.727, 11.947], [3.71, 8.845, 14.809], [1.926, 8.362, 14.673], [7.061, 4.003, 18.1], [7.151, 1.466, 18.036], [8.815, 3.317, 16.147], [1.918, 2.976, 17.546], [6.638, 0.019, 11.481], [8.581, 6.522, 19.174], [9.237, 7.549, 15.005], [5.282, 1.276, 19.656], [0.172, 7.127, 12.506]]}, "structure_after_r2SCAN": {"cell_angstrom": [10.5, 10.5, 29.0], "elements": "O Si O O O Si Si Si Si O O Si O O O O Si O O O O O O Si O Si O O O O O Si O O O O Si O O Si O O Si O Si Si O O O Si Si Si Si O Si Si O Si O O O Si Si O O O O O O O O O O Hf O O O Hf Hf Hf O O O Hf O O O O Hf Hf Hf Hf O Hf Hf O O O O O Hf Hf O O O Hf Hf Hf O O O O O O O Hf O O O O O O O Hf O O Hf Hf Hf O O Hf O O O O Hf O O O O O O Hf O O O O O Al Al Ce O Al O Al O O O Ce O O Al O Al", "tags": "100111011111110000011000110101110111101010111000010100011101000001110001222211122121211111112122112221212221222211121112211212122111221122112212111111111111111111111", "positions_angstrom": [[3.06, 0.112, 9.636], [4.524, 10.298, 5.99], [1.972, 4.996, 6.536], [3.474, 1.571, 11.65], [1.645, 4.532, 10.477], [3.838, 3.051, 12.078], [3.104, 3.962, 7.106], [9.789, 4.526, 15.812], [6.13, 8.991, 11.242], [0.624, 7.992, 10.848], [9.598, 8.548, 16.049], [10.437, 1.403, 12.413], [5.206, 8.258, 12.398], [7.376, 2.569, 10.376], [4.598, 0.019, 7.628], [3.506, 0.895, 5.327], [0.924, 6.164, 7.001], [7.426, 4.479, 6.383], [9.435, 8.549, 8.7], [9.277, 5.972, 15.405], [8.9, 6.863, 12.713], [1.912, 10.171, 6.931], [0.801, 6.593, 8.57], [9.848, 1.529, 6.334], [0.278, 0.956, 13.934], [4.392, 2.635, 14.732], [3.828, 8.836, 5.766], [4.919, 3.127, 13.28], [4.62, 3.964, 6.439], [2.464, 3.716, 12.756], [3.456, 6.522, 10.644], [10.343, 7.47, 9.541], [3.237, 8.404, 8.284], [5.508, 2.423, 15.843], [4.507, 6.034, 14.215], [0.032, 2.999, 12.085], [2.56, 0.316, 11.158], [7.57, 10.186, 7.583], [3.26, 3.613, 15.38], [2.565, 8.672, 6.81], [8.852, 1.141, 12.201], [9.697, 3.078, 6.741], [7.298, 9.632, 15.774], [7.329, 7.95, 10.977], [8.133, 6.569, 11.27], [2.15, 1.126, 6.21], [9.974, 0.565, 7.647], [9.91, 5.659, 6.617], [6.497, 2.114, 6.97], [3.184, 5.031, 10.099], [7.138, 0.727, 6.4], [7.808, 1.085, 10.971], [8.919, 4.444, 7.089], [8.658, 4.427, 8.707], [4.135, 9.626, 8.913], [7.349, 4.089, 9.672], [5.235, 9.018, 9.888], [1.089, 4.172, 11.936], [6.092, 4.233, 8.585], [0.986, 0.702, 11.376], [2.488, 2.455, 7.106], [8.942, 10.105, 8.465], [6.124, 3.7, 7.042], [1.508, 7.546, 6.327], [8.492, 1.073, 5.555], [7.285, 5.194, 10.91], [8.644, 0.284, 9.866], [9.305, 6.422, 10.189], [3.309, 4.565, 8.571], [6.03, 0.002, 5.454], [0.724, 1.404, 5.477], [4.233, 4.032, 10.886], [3.532, 2.661, 21.488], [5.282, 3.778, 21.769], [0.036, 5.188, 21.287], [5.276, 5.149, 23.238], [0.155, 8.269, 13.838], [3.378, 0.268, 19.197], [8.671, 2.656, 17.733], [7.035, 1.195, 22.878], [7.033, 10.438, 21.297], [1.883, 7.166, 15.853], [1.781, 10.399, 23.25], [10.295, 0.118, 15.648], [7.03, 7.912, 21.48], [5.754, 9.989, 15.472], [3.125, 7.068, 18.453], [3.522, 1.287, 14.464], [9.137, 8.236, 17.99], [1.757, 8.336, 17.559], [6.979, 5.248, 19.213], [10.343, 5.376, 19.21], [3.521, 5.189, 21.287], [5.358, 2.649, 17.825], [8.786, 3.777, 21.772], [8.779, 5.152, 23.239], [0.058, 1.712, 16.877], [5.435, 6.476, 19.094], [8.788, 10.399, 23.249], [5.283, 10.4, 23.252], [5.28, 9.03, 21.779], [3.656, 5.314, 19.217], [3.529, 10.437, 21.295], [10.188, 4.359, 17.504], [0.035, 2.662, 21.49], [3.526, 6.44, 22.873], [1.783, 3.779, 21.776], [7.06, 0.033, 19.154], [0.034, 10.439, 21.291], [0.029, 7.913, 21.482], [5.286, 2.342, 23.298], [1.775, 7.592, 23.302], [8.792, 3.976, 19.64], [5.365, 9.151, 19.531], [3.72, 4.03, 17.744], [3.534, 1.192, 22.878], [7.391, 9.286, 17.414], [5.31, 7.53, 16.615], [9.102, 1.164, 19.159], [1.785, 2.342, 23.306], [5.28, 7.589, 23.3], [1.652, 1.41, 19.191], [1.716, 9.748, 15.786], [7.028, 6.442, 22.868], [1.871, 9.342, 19.668], [7.025, 5.188, 21.283], [3.825, 10.412, 15.765], [8.781, 9.03, 21.775], [0.035, 1.191, 22.879], [0.386, 7.111, 18.407], [0.819, 4.179, 15.377], [5.338, 7.723, 14.694], [7.037, 2.663, 21.485], [8.776, 7.592, 23.299], [8.608, 9.16, 19.697], [3.615, 9.384, 17.652], [1.778, 9.03, 21.776], [3.528, 7.913, 21.488], [1.704, 4.456, 19.449], [7.44, 8.27, 14.778], [1.779, 5.15, 23.249], [8.784, 2.342, 23.305], [5.287, 3.971, 19.699], [0.029, 6.444, 22.872], [8.335, 0.284, 15.419], [0.114, 9.734, 17.944], [0.615, 5.465, 12.75], [2.256, 7.294, 13.048], [3.515, 1.405, 17.346], [4.774, 7.941, 18.241], [0.204, 0.321, 19.409], [2.509, 5.424, 14.473], [2.906, 9.469, 11.918], [3.469, 7.826, 11.826], [3.643, 8.788, 14.594], [1.872, 8.388, 14.488], [6.976, 3.973, 17.726], [7.066, 1.444, 17.715], [8.754, 3.313, 15.791], [1.823, 2.941, 17.237], [6.614, 0.045, 11.467], [8.51, 6.456, 18.777], [9.132, 7.511, 14.541], [5.209, 1.22, 19.336], [0.39, 7.212, 12.395]]}, "run_times": ["melt and quench of 2 cells with the learned potential PET-MAD, 64 runs (165 atoms): 2,062 to 5,563 s each on 4 vCPUs (AMD EPYC, Intel Xeon).", "r²SCAN relaxation, 128 runs (165 atoms): 349 to 7,947 s each on 16 vCPUs (AMD EPYC, Intel Xeon).", "HSE06 single point, 4 runs (165 atoms): 695 to 924 s each on 16 vCPUs (AMD EPYC)."]}